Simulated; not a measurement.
{"formula": "K4TlPu3O12", "space_group": "I4/m", "property": "orbital make-up of the electronic states", "method": {"name": "r²SCAN+U (U = 1 eV on Pu), with Löwdin's projections of the states", "program": "dft", "known_error": "We haven't tested it with a U on an f shell, and without a U another choice of orbitals often changes a share by 10 to 60% of itself, and typically moves a centre by 0.1 eV, or by 0.3 for an early metal's d and 0.7 for a metal's p."}, "notes": ["The DFT code projects the states on free atoms' orbitals, made orthogonal by Löwdin's method, and our own script averages over energy, so counts and shares are approximate.", "A shell's centre is the mean energy of the middle 80% of its filled states, over all its element's atoms, and its marks are the means around their 10% and 90% points. Its count includes its share of the bonds, so a formally empty shell has one too.", "What a shell has below the lowest energy that is counted, as in the 2s bands of N, O and F, is left out, so its count can be short.", "Energies are from the valence-band top, and states are counted down to −12 eV, or −17 for K 3p and Tl 6s. A shell may have gaps between its marks, so its centre is a mean and needn't be a level. Weight in a distant band can pull a mark far out, and the centre too.", "The U lowers the filled states of the shell that it acts on and raises the empty ones, so these figures depend on its size.", "In reality the 5f states of Pu are much changed by spin–orbit coupling and by correlation, which are left out, so their figures are only a rough guide.", "The shares of the highest filled and the lowest empty state are means over any states that are degenerate with them. Those within 0.3 eV can differ, since a flatter band nearby can outweigh that state.", "The rest of the states lies in shells that aren't named, such as most elements' outer s, or in no orbital, as between the atoms. Most metals' empty p shells aren't projected on, so their neighbours' counts and shares take in part of that weight.", "The d shell of Pu is wide enough to take in part of the neighbours' states, so its weight in the filled states can be too high.", "These states are calculated without spin–orbit coupling, which would split Tl 6p.", "The remaining notes are on the crystal's structure and ground state.", "With spin–orbit coupling a gap in r²SCAN+U is usually too narrow, so it needn't be nearer the real one than the gap without.", "r²SCAN+U can choose the wrong magnetic order, or give one to a crystal that really has none.", "With a U, an order of the f orbitals can distort a crystal far more than it really does."], "caution": "The crystal's structure or ground state is in some doubt; see the notes after the results.", "values": {"filled_shells": {"K 3p": {"electrons_per_atom": 6.0, "centre_eV": -12.48, "lower_mark_eV": -12.6, "upper_mark_eV": -12.4}, "Tl 6s": {"electrons_per_atom": 1.7, "centre_eV": -2.94, "lower_mark_eV": -6.1, "upper_mark_eV": -0.2}, "Tl 6p": {"electrons_per_atom": 0.5, "centre_eV": -4.03, "lower_mark_eV": -4.9, "upper_mark_eV": -2.0}, "Pu 6d": {"electrons_per_atom": 1.6, "centre_eV": -3.73, "lower_mark_eV": -4.4, "upper_mark_eV": -2.1}, "Pu 5f": {"electrons_per_atom": 4.8, "centre_eV": -2.33, "lower_mark_eV": -3.7, "upper_mark_eV": -0.7}, "O 2p": {"electrons_per_atom": 4.5, "centre_eV": -2.75, "lower_mark_eV": -4.4, "upper_mark_eV": -1.0}}, "shares_within_0.3_eV_of_the_valence_band_top_percent": {"Tl 6s": 30, "O 2p": 30, "Pu 5f": 28, "Pu 6d": 3, "the rest": 9}, "shares_within_0.3_eV_of_the_conduction_band_bottom_percent": {"Pu 5f": 81, "O 2p": 15, "Pu 6d": 1, "the rest": 3}, "shares_of_the_highest_filled_state_percent": {"Tl 6s": 47, "O 2p": 39, "Pu 6d": 5, "the rest": 9}, "shares_of_the_lowest_empty_state_percent": {"Pu 5f": 95, "O 2p": 3, "the rest": 2}, "other_spins_edge_below_the_valence_band_top_eV": 0.11, "other_spins_edge_above_the_conduction_band_bottom_eV": 0.33, "top_and_bottom_have_opposite_spins": false}, "structure": {"cell": {"a": 8.638, "c": 8.774}, "sites": [["K", "8f", 0.25, 0.25, 0.25], ["Tl", "2a", 0, 0, 0], ["Pu", "2b", 0, 0, 0.5], ["Pu", "4c", 0, 0.5, 0], ["O", "4d", 0, 0.5, 0.25], ["O", "4e", 0, 0, 0.2887], ["O", "8h", 0.0418, 0.2927, 0], ["O", "8h", 0.2593, 0.5402, 0]], "relaxed_in": "r²SCAN+U (U = 1 eV on Pu)", "starting_structure": "a calculated one from the Alexandria database"}, "ground_state": {"method": "r²SCAN+U", "program": "dft", "energy_above_hull_meV_per_atom": 62, "magnetic_order": "ferromagnetic"}, "notes_on_the_results": {"notes": ["The highest energy at which K 3p holds most of the states is −12.37 eV, and the next band begins 2.30 eV above that.", "The remaining notes are on the crystal's structure and ground state.", "The crystal's relaxation began in space group Im-3m with 20 atoms in the primitive cell, and didn't keep that symmetry.", "The ground state's moments on plutonium are the spins alone, without the orbital moments that spin–orbit coupling brings. The real moments on plutonium, and their order, may be quite different, or they may vanish.", "The electrons with a U may settle in several states, and this is the lowest that a search found in this cell."]}, "run_times": {"this_property": ["r²SCAN+U single point with density of states (20 atoms, 4×4×4 k-mesh, 9×9×9 k-mesh for the density of states, spin-polarised): 4.6 min on 16 vCPUs (Intel Xeon)."]}}